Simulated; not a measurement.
{"formula": "TaCl3", "space_group": "C2/m", "property": "relaxed structure and ground state", "method": {"name": "BEEF-vdW", "program": "VASP 6.6.1", "in_general": "The crystal is relaxed with density functional theory in VASP, a plane-wave PAW code, using BEEF-vdW, a nonlocal van der Waals functional that was trained on molecules, solids and surfaces, with spin. DFT starts from a learned potential's guess (PET-MAD or PET-OMat) where that lies near the starting structure, and from the starting structure too where the guess goes far. A few collinear magnetic orders are tried wherever a moment survives, and the relaxation keeps the starting symmetry unless such an order lowers it. All this is at 0 K, for perfectly ordered crystals, without zero-point energy, spin–orbit coupling or a Hubbard U. VASP gives the energies, forces and stresses, and our own optimiser moves the atoms and the cell, with the stress corrected for the finite cutoff.", "caveats": ["We have no measured structure of TaCl₃. This layered one is hypothetical, and may not be the solid that was measured."]}, "structure": {"cell": {"a": 6.305, "b": 9.988, "c": 6.688, "beta": 106.41}, "sites": [["Ta", "4g", 0, 0.1318, 0], ["Cl", "4i", 0.2481, 0, 0.2717], ["Cl", "8j", 0.2412, 0.3294, 0.2112]], "relaxed_in": "BEEF-vdW", "starting_structure": "a calculated one from the Alexandria database", "before_relaxation": {"space_group": "C2/m", "cell": {"a": 6.27, "b": 9.908, "c": 7.111, "beta": 105.27}, "sites": [["Ta", "4g", 0, 0.1333, 0], ["Cl", "4i", 0.2424, 0, 0.2536], ["Cl", "8j", 0.2338, 0.3306, 0.1957]]}}, "values": {"volume_Å3_per_atom": 25.25, "density_g_per_cm3": 4.72, "formation_energy_eV_per_atom": -1.273, "band_gap_eV": 0.39, "least_direct_gap_eV": 0.41, "magnetic_order": "none"}, "notes_on_the_results": {"notes": ["Relaxed TaCl₃: space group C2/m, 8 atoms in the primitive cell, 25.25 Å³ per atom, 4.72 g/cm³", "Neighbours: Ta has 6 Cl (2 at 2.42, 2 at 2.47 and 2 at 2.64 Å) and 1 Ta at 2.63 Å [TaCl₆ octahedron, angles 79 to 114°]. Cl1 has 2 Ta at 2.42 Å (66° apart). Cl2 has 2 Ta at 2.47 and 2.64 Å (101° apart).", "The strongest bonds, judged by their lengths, form layers, and the shortest contact between those is Cl–Cl at 3.73 Å.", "DFT ends in this structure both from the starting structure and from a learned potential's guess.", "Formation energy: −1.273 eV per atom, from bcc Ta (space group Im-3m) and Cl₂ molecules.", "Magnetism: no moments. No lower state came from starting with parallel or opposed spins.", "Band gap (BEEF-vdW): 0.39 eV, indirect, from the zone-boundary point k = (0, 1, 0) to the zone-boundary point k = (0, 1, 0.5). The least direct gap is 0.41 eV, at the zone-boundary point k = (0, 1, 0). Here k is in the reciprocal axes of the conventional cell."]}, "run_times": {"this_calculation": ["The learned potential PET-MAD, first guess at the structure, which DFT may not use (8 atoms): 10 s on 4 vCPUs (AMD EPYC).", "VASP, BEEF-vdW single point, 6 runs (8 atoms): from 31 s (45 k-points, light settings) to 1.8 min (128 k-points) on 16 vCPUs, summing to 6.3 min.", "The learned potential PET-OMat, finite-difference Hessian to precondition DFT's relaxation, 4 runs (8 atoms): 9 to 11 s each on 4 vCPUs (AMD EPYC), summing to 39 s.", "VASP, BEEF-vdW relaxation, 4 runs (8 atoms): from 1.7 min (3×3×3 k-mesh, 3 steps) to 5.0 min (48 k-points, 6 steps) on 16 vCPUs, summing to 12 min.", "VASP, BEEF-vdW single point with band energies (8 atoms, 100 k-points, bands at 212 k-points): 2.0 min on 16 vCPUs (AMD EPYC).", "Together these used 5.4 vCPU-hours."]}}